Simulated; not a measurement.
{"formula": "La3Cu2Ag", "space_group": "P-3m1", "property": "electric field gradients and quadrupole couplings", "method": {"name": "r²SCAN", "program": "dft", "known_error": "In our tests on 74 crystals, 83 quadrupole couplings of various elements lay typically 10% from the measured ones, and within 25% four times in five, though small ones can be far off."}, "notes": ["The gradients are for atoms at rest. Vzz is the tensor's principal value of largest size. A coupling is the size of eQVzz/h, for the isotope's tabulated quadrupole moment Q (Stone, IAEA, INDC(NDS)-0833, 2021). A site's number counts its element's sites in the structure's order."], "caution": "Some of these results are doubtful; see the notes after them.", "structure": {"cell": {"a": 5.246, "c": 12.838}, "sites": [["La", "2c", 0, 0, 0.2401], ["La", "2d", "1/3", "2/3", 0.0717], ["La", "2d", "1/3", "2/3", 0.5827], ["Cu", "1a", 0, 0, 0], ["Cu", "1b", 0, 0, 0.5], ["Cu", "2d", "1/3", "2/3", 0.8288], ["Ag", "2d", "1/3", "2/3", 0.3273]], "relaxed_in": "r²SCAN", "starting_structure": "a calculated one from the Alexandria database"}, "values": {"sites": {"La1": {"Vzz_1e21_V_per_m2": 0.7, "asymmetry": 0.0, "isotope": "139La", "quadrupole_coupling_size_MHz": 3.47, "highest_NQR_line_MHz": 0.743}, "La2": {"Vzz_1e21_V_per_m2": -1.98, "asymmetry": 0.0, "isotope": "139La", "quadrupole_coupling_size_MHz": 9.85, "highest_NQR_line_MHz": 2.11}, "La3": {"Vzz_1e21_V_per_m2": null}, "Cu1": {"Vzz_1e21_V_per_m2": 1.26, "asymmetry": 0.0, "Vzz_axis": "along c (towards a neighbouring La)", "isotope": "63Cu", "quadrupole_coupling_size_MHz": 6.68, "highest_NQR_line_MHz": 3.34}, "Cu2": {"Vzz_1e21_V_per_m2": -0.91, "asymmetry": 0.0, "Vzz_axis": "along c (towards a neighbouring La)", "isotope": "63Cu", "quadrupole_coupling_size_MHz": 4.83, "highest_NQR_line_MHz": 2.41}, "Cu3": {"Vzz_1e21_V_per_m2": 0.64, "asymmetry": 0.0, "Vzz_axis": "along c (towards a neighbouring La)", "isotope": "63Cu", "quadrupole_coupling_size_MHz": 3.4, "highest_NQR_line_MHz": 1.7}, "Ag": {"Vzz_1e21_V_per_m2": -1.0, "asymmetry": 0.0}}}, "ground_state": {"method": "r²SCAN", "program": "dft", "energy_above_hull_meV_per_atom": 48, "magnetic_order": "none"}, "notes_on_the_results": {"notes": ["In 10²¹ V/m², Vzz comes out as +0.12 (asymmetry 0.00) at La3. That isn't given as a value, since it changes much with the k-points.", "At Cu2, a coarser mesh of k-points changes the gradient by 7%.", "At Cu3, a coarser mesh of k-points changes the gradient by 7%.", "By Löwdin's projections, Cu1's d orbitals hold 9.69 electrons, and dxy + dx²−y² − (dxz + dyz)/2 − dz² is +0.01, with z along the axis of Vzz; Cu2's d orbitals hold 9.71 electrons, and dxy + dx²−y² − (dxz + dyz)/2 − dz² is −0.01, with z along the axis of Vzz; Cu3's d orbitals hold 9.70 electrons, and dxy + dx²−y² − (dxz + dyz)/2 − dz² is +0.01, with z along the axis of Vzz. These counts move charge from anions to cations, so they compare only between sites with like neighbours, and to about 0.03 electron. A positive imbalance makes Vzz more positive, but uneven p orbitals, which aren't counted, often outweigh it.", "At La1, La2 and Ag, a coarser mesh of k-points may change the gradient by up to a quarter, or by 0.04 × 10²¹ V/m² where it is small."]}, "run_times": {"this_property": ["r²SCAN single point with electric field gradients, 2 runs (12 atoms): 12 s (400 k-points) and 28 s (576 k-points) on 16 vCPUs (Intel Xeon).", "r²SCAN single point (12 atoms, 400 k-points): 12 s on 16 vCPUs (AMD EPYC).", "Together these used 14 vCPU-minutes."]}}